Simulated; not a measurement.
{"formula": "MgHf2O5", "space_group": "Cmcm", "property": "point defect", "of": {"defect": "O vacancy", "site": ["O", "8f", 0, 0.0491, 0.1136]}, "method": {"name": "r²SCAN supercell at one k-point, searched from several starting structures in PBEsol, relaxed in VASP, given its energies by single points in our DFT code, corrected for its size, and set against HSE06's band edges", "program": "VASP 6.6.1 for the supercells' structures, with our DFT code for their energies, our DFT code for the band edges and the permittivity, and pydefect 0.10.1 for the correction", "known_error": "Seven anion vacancies' levels were 0.6 eV from measured ones on average; formation energies were 0.5 eV off for Schottky and Frenkel pairs, nearly all in halides, and a like calculation of neutral oxygen vacancies was 0.8 eV off. All those tests but the oxygen vacancies' had VASP's energies for the supercells, and not our DFT code's. The cells weren't relaxed again in our DFT code, which would usually change the energies only slightly. A capture's relaxation and emission peak are more sensitive to that."}, "notes": ["The remaining notes are on the crystal's structure and ground state.", "The gap in r²SCAN is typically 20 to 30% too narrow, by our tests."], "caution": "Some of these results are doubtful; see the notes after them.", "structure": {"cell": {"a": 3.953, "b": 10.297, "c": 10.407}, "sites": [["Mg", "4c", 0, 0.1854, 0.25], ["Hf", "8f", 0, 0.1369, 0.5684], ["O", "4c", 0, 0.7717, 0.25], ["O", "8f", 0, 0.0491, 0.1136], ["O", "8f", 0, 0.3063, 0.0672]], "relaxed_in": "r²SCAN", "starting_structure": "a guess, made by putting other elements into another crystal's structure, and relaxing or resizing it with learned potentials"}, "values": {"host_band_gap_eV": 6.45, "stable_charges": [2, 1, 0, -1, -2], "further_charges_may_be_stable": true, "transition_levels": [{"charges": "+2/+1", "above_valence_band_eV": 3.5, "below_conduction_band_eV": 2.95}, {"charges": "+1/0", "above_valence_band_eV": 4.26, "below_conduction_band_eV": 2.19}, {"charges": "0/-1", "above_valence_band_eV": 5.76, "below_conduction_band_eV": 0.69}, {"charges": "-1/-2", "above_valence_band_eV": 5.95, "below_conduction_band_eV": 0.5}], "formation_energy_with_fermi_level_at_valence_band_top_eV": {"+2": -6.48, "+1": -2.98, "0": 1.28, "-1": 7.04, "-2": 12.99}, "formation_energy_with_fermi_level_in_mid_gap_eV": -0.03, "growth_for_these_energies": {"favours_the_defect": "most", "chemical_potentials_from_elements_at_0_K_eV": {"O": -5.67}, "in_equilibrium_with": ["the phases into which the crystal would decompose, in its place", "solid HfO₂ from the Materials Project", "solid Hf₆O (structure by analogy)"]}, "opposite_growth": {"chemical_potentials_from_elements_at_0_K_eV": {"O": -1.1}, "in_equilibrium_with": ["the phases into which the crystal would decompose, in its place", "O₂ gas at 1000 K and 1 bar"], "adds_to_formation_energy_eV": 4.57}, "unpaired_electrons": {"+2": 0, "+1": 1, "0": 0, "-1": 1, "-2": 2}, "capture_of_a_carrier": {"charge_before": 1, "captures": "hole", "zero_phonon_line_eV": 3.5, "relaxation_energy_eV": null, "mean_phonon_energy_meV": null, "huang_rhys_factor": null, "classical_barrier_to_nonradiative_capture_eV": null, "emission_peak_if_radiative_eV": null, "emission_width_at_300_K_eV": null}}, "ground_state": {"method": "r²SCAN", "program": "our DFT code", "energy_above_hull_meV_per_atom": 42, "magnetic_order": "none"}, "notes_on_the_results": {"notes": ["Charges from +2 to −4 were calculated, in a supercell of 80 atoms whose images lie 10.3 Å apart. There, at one mean-value k-point, away from Γ, VASP relaxed 19 defect structures with PBEsol, and then, with r²SCAN, the best at each charge that the defect held. A relaxation stops, often at its first step in the second functional, once it is predicted to gain under 4 meV more in the first or 8 meV in the second, and that gain is counted. One that runs out of steps may have up to 50 meV left. The size correction (after Kumagai and Oba) uses a static permittivity of 11.0 to 13.0 by axis. Of three sites it is on the one that is lowest at a charge of +2, by 0.24 and 0.89 eV in PBEsol. Its other charges were started only there, and on another site its levels may differ.", "Aligned by the mean electrostatic potential, HSE06's valence-band top lies 0.73 eV below r²SCAN's, and its conduction-band bottom 0.25 eV above r²SCAN's, whose gap is 5.47 eV with the supercell's settings. These values leave out spin–orbit coupling, which hardly changes the ground state's gap. Unless it is said below, a deep level stays put while those edges move, so its depth changes by that edge's shift.", "The formation energies and levels are from single points in our DFT code with r²SCAN, at the same k-point, on the structures that VASP relaxed: the perfect cell's and the defect's at charges of +2, +1, 0, −1, −2, −3 and −4. The elements' energies are our DFT code's too, as the chemical potentials are. The structures, the spins, the orbitals that decide which states count and the relaxation that follows a capture are VASP's. So are r²SCAN's own gap and band edges above, and the energy by which the perfect crystal traps a carrier, which therefore compares only roughly with the energies here.", "At a charge of +2, its 2 nearest Hf (at first 1.97 to 2.10 Å away) move about 0.3 Å outwards, and its nearest Mg (at first 2.00 Å away) moves about 0.3 Å outwards. At a charge of +1, with one unpaired electron and 47% of the atoms' spin on one Hf, its 2 nearest Hf (at first 1.97 to 2.10 Å away) move about 0.15 Å outwards, and its nearest Mg (at first 2.00 Å away) moves about 0.15 Å outwards. At a charge of 0, its 2 nearest Hf (at first 1.97 to 2.10 Å away) move by under 0.05 Å on average, and its nearest Mg (at first 2.00 Å away) moves about 0.15 Å inwards. At a charge of −1, with one unpaired electron and 74% of the atoms' spin on two Hf, its 2 nearest Hf (at first 1.97 to 2.10 Å away) move about 0.05 Å inwards, and its nearest Mg (at first 2.00 Å away) moves about 0.35 Å inwards. At a charge of −2, with two unpaired electrons and 45% of the atoms' spin on one Hf, its 2 nearest Hf (at first 1.97 to 2.10 Å away) move about 0.1 Å inwards, and its nearest Mg (at first 2.00 Å away) moves about 0.45 Å inwards.", "These energies put the crystal 42 meV per atom above its competing phases of other formulas, so it is taken as level with them, which narrows the chemical potentials' range or fixes them.", "At a charge of +1 the defect can capture a hole from the valence-band top, which frees 3.50 eV. The energy that the atoms then give to phonons is too sensitive to the small forces that were left on the initial structure, so it isn't given, and nor is what follows from it. Any error in HSE06's gap passes into these energies. The hole is taken from its band's edge, though by this method it first traps itself in this crystal, by 0.79 eV, which would lower the zero-phonon line by as much.", "At a charge of −3 the defect has more electrons than its kind usually holds. The extra electrons may be trapped on the host's atoms beside it, and no run shows whether they would be lower if trapped far away.", "A charge more negative than −2 would be unusual for this defect, and isn't counted. Whether a charge more negative than −2 is stable isn't known, since that turns on an energy that this method can't give.", "These numbers aren't settled, and are only for information. With the Fermi level at the valence-band top, the formation energy came out at 19.18 eV at a charge of −3 and 25.65 eV at −4. Counted from the valence-band top, the runs put the level (−2/−3) at 6.19 eV.", "O₂ is taken as no richer than at 1000 K and 1 bar, and all else is at 0 K. With the Fermi level less than 3.24 eV above the valence-band top its energy is below zero, so it would form until it had pushed the Fermi level back.", "By this method, the last electron at a charge of −2 is bound hardly more deeply, if at all, than one that traps itself in the perfect crystal, which gains 0.32 eV with its self-interaction avoided. So it may belong or pass to the host, and that charge may not be stable. The charge −1 is stable by only 0.09 eV, which is within this method's error, so it may not be stable at all. Each charge's spin was chosen at a k-point that splits degenerate levels, and in PBEsol unless another came close there, so a higher one may be the true one. HSE06 often makes so wide a gap too narrow, by a few tenths of an eV or, in the widest, by over 2 eV, so levels may lie further from one edge or both than is given, and one just inside the true gap may be missed. The edges' error also passes into the formation energies of charged states, and of those with a shallow or localised carrier."]}, "run_times": {"this_property": ["Our DFT code, r²SCAN single point, 9 runs: from 11 s (16 atoms, 48 k-points) to 3.4 min (79 atoms, 1 k-point, spin-polarised, charged cell) on 4 vCPUs, summing to 16 min.", "Our DFT code, HSE06 single point with band energies (16 atoms, 24 k-points, bands at 2 k-points): 48 s on 16 vCPUs (AMD EPYC).", "Our DFT code, r²SCAN single point with band energies (16 atoms, 96 k-points, bands at 4 k-points): 11 s on 4 vCPUs (AMD EPYC).", "Our DFT code, r²SCAN DFPT Γ-point phonons, permittivity and Born charges with their ground state (16 atoms, 48 k-points, further k-points of its own for the field's response): 34 s on 16 vCPUs (AMD EPYC).", "pydefect, finite-size charge corrections, 25 runs: 1 to 4 s each on 4 vCPUs, summing to 59 s.", "Its runs, timed or not, include those on the perfect crystal, and any on an element, but not those behind its hull of competing phases."]}}